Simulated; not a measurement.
{"formula": "Ag2HgSiS4", "space_group": "I-42m", "property": "point defect", "of": {"defect": "P on Si's site"}, "method": {"name": "HSE06 supercell at one k-point, with the atoms held where r²SCAN left them after a search in PBEsol, and corrected for its size", "program": "VASP 6.6.1, with our DFT code for the band gap and the permittivities, and pydefect 0.10.1 for the correction"}, "notes": ["Charges from +1 to −1 were calculated, in a supercell of 48 atoms whose images lie 10.5 Å apart. There, at one mean-value k-point, away from Γ, VASP relaxed ten defect structures with PBEsol, and then, with r²SCAN, the best at each charge that the defect held. A relaxation stops, often at its first step in the second functional, once it is predicted to gain under 4 meV more in the first or 8 meV in the second, and that gain is counted. One that runs out of steps may have up to 50 meV left. The size correction (after Kumagai and Oba) uses a static permittivity of 9.4 to 15.1 by axis.", "Only the nearest neighbours are listed, so longer bonds may be left out.", "A shallow level's depth isn't the hybrid's own, since the model takes its mass and permittivity from the study in r²SCAN.", "The remaining notes are on the crystal's structure and ground state.", "r²SCAN puts Cu's and Ag's filled d levels too high, so such a compound's gap is typically 0.6 to 1.1 eV too narrow, and can close."], "caution": "The crystal's structure or ground state is in some doubt; see the notes after the results.", "structure": {"cell": {"a": 5.567, "c": 11.573}, "sites": [["Ag", "4d", 0, 0.5, 0.25], ["Hg", "2a", 0, 0, 0], ["Si", "2b", 0, 0, 0.5], ["S", "8i", 0.2155, 0.2155, 0.3873]], "relaxed_in": "r²SCAN", "starting_structure": "a calculated one, made by putting other elements into a structure from the Materials Project or the Crystallography Open Database and relaxing it with the learned potential PET-OMat"}, "values": {"host_band_gap_eV": 1.53, "stable_charges": [1, 0], "transition_levels": [{"charges": "+1/0", "above_valence_band_eV": 1.51, "below_conduction_band_eV": 0.02, "kind": "shallow donor"}]}, "ground_state": {"method": "r²SCAN", "program": "our DFT code", "energy_above_hull_meV_per_atom": 10, "magnetic_order": "none"}, "notes_on_the_results": {"notes": ["VASP then ran HSE06 on two of the defect's structures and on the perfect cell, with the atoms held. Those are the states that were stable in r²SCAN or might become so, and the hybrid hasn't tested any other charge. The valence-band top is the perfect cell's highest level, moved by r²SCAN's step from its k-point to the true top, and the gap of 1.5 eV is HSE06's by our DFT code. These values leave out spin–orbit coupling, which hardly changes the ground state's gap.", "As the Fermi level rises through the gap, the defect's charge goes from +1 to 0. (+1/0) is shallow: no deeper state of its electron was found, and a hydrogen-like model with a calculated band mass of 0.2 free-electron masses binds it by roughly 0.017 eV. No negative state was found to be stable in the gap.", "Counting from the valence-band top, the study from r²SCAN's energies, in the same gap, has (+1/0) shallow, about 0.017 eV from the conduction-band bottom by a hydrogen-like model.", "At a charge of +1, it has 4 S at 2.07 Å, where Si had 4 S at 2.14 Å.", "The remaining notes are on the crystal's structure and ground state.", "The crystal lies 10 meV per atom above another structure of this formula, one built by analogy with a form of Cu₂HgSiS₄, in space group Pmn2_1."], "on_the_method": {"known_error": "Twenty donors' levels were 0.13 eV from measured ones on average, but the eight deeper than 0.1 eV were 0.3 off and the worst 1.2."}}, "run_times": {"this_property": ["Our DFT code, HSE06 single point with band energies (8 atoms, 75 k-points, bands at 3 k-points): 37 s on 16 vCPUs (AMD EPYC).", "Our DFT code, r²SCAN single point with band energies (8 atoms, 147 k-points, bands at 4 k-points): 7 s on 4 vCPUs (AMD EPYC).", "Our DFT code, r²SCAN DFPT Γ-point phonons, permittivity and Born charges with their ground state (8 atoms, 147 k-points, 8×8×8 k-mesh for the density and further k-points of its own for the field's response): 43 s on 16 vCPUs (AMD EPYC).", "Our DFT code, r²SCAN DFPT Γ-point phonons with their ground state (8 atoms, 600 k-points): 47 s on 16 vCPUs (AMD EPYC).", "pydefect, finite-size charge corrections, 10 runs: 1 to 4 s each on 4 vCPUs (AMD EPYC), summing to 22 s.", "Its runs, timed or not, include those on the perfect crystal, and the semilocal search for the defect's structures."]}}